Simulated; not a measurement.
{"material": "amorphous SiO₂/largely crystalline HfO₂ with an oxide layer of 75% Ge and 25% Ba", "family": "dipole layers between amorphous silica and largely crystalline hafnia", "design": {"dopant": "Ba", "codopant": "Ge", "share": 75}, "added_cations_1e14_per_cm2": {"Ba": 1.81, "Ge": 5.44}, "method": "Learned potentials made this structure. NEP89 quenched the two films, and PET-MAD relaxed them, and then, with every mass set to 25 u, melted the middle of the stack at 5000 K, held it at 3200 K for 4.5 ps, cooled it to 1400 K in 9 ps and then to 100 K, and relaxed it. r²SCAN at 500 eV (PAW, Γ point, dipole correction) then relaxed it for up to 12 steps, towards 0.12 eV/Å. Atoms tagged 0 stayed where the potentials put them, and those tagged 2 moved as one body. The undoped stacks' and crystalline oxides' values were calculated beforehand in the DFT code, with the same PAW files. A threshold shift is the vacuum step of a blank, which is the same stack with a layer of HfO₂, less this stack's.", "check_against_measurements": "This method missed its check: for six elements, differences between mean shifts were 0.32 V off, where 0.25 was allowed and predicting no change gives 0.44. That supports a large change's direction, and not its size. The other quantities are unchecked. No measured shift was compared for Ba. No measured shift was compared for Ge.", "limits": "There is no silicon channel, gate metal or fixed charge, and the layer was put at the interface by hand. The potentials have no explicit long-range electrostatics. PET-MAD's energies favour large dipoles more than r²SCAN's do, so it probably exaggerates differences between layers. The slab's free faces can set its gap. The melt's height is fixed by an assumed volume for each oxide, which the added thickness mostly repeats.", "note": "This is one small glass. Its step scatters from glass to glass by 0.6 to 1.2 V, depending on the layer, so only the mean of many is a prediction. A state's shares are as the DFT code divides it among the atoms, and another division would give other shares.", "zero_of_the_shifts": "The blank only adds HfO₂ to HfO₂, which should shift nothing, yet its vacuum step lies 0.26 ± 0.05 V from that of the stack with no layer, for an unknown cause. So the zero of these shifts is unsure by about that much, and those from the blank were mostly more negative than the measured ones.", "threshold_shift_of_all_cells_V": {"mean": -0.513, "standard_error": 0.077, "cells": 126, "mean_from_the_stack_with_no_layer": -0.243}, "r2SCAN": {"vacuum_step_hafnia_less_silica_eV": -0.775, "slab_gap_eV": 4.411, "highest_filled_state_shares": {"O": 0.96, "Si": 0.01, "Hf": 0.01, "Ge": 0.01, "Ba": 0.0}, "lowest_empty_state_shares": {"O": 0.61, "Si": 0.07, "Hf": 0.08, "Ge": 0.2, "Ba": 0.04}, "threshold_shift_V": -0.902, "largest_force_left_eV_per_angstrom": 0.105, "dopants": {"Ba": {"effective_coordination_number": 4.62, "oxygen_bond_angstrom": 2.715, "share_of_its_oxygens_on_Si": 0.33, "share_of_its_oxygens_on_Hf": 0.56}, "Ge": {"effective_coordination_number": 4.28, "oxygen_bond_angstrom": 1.793, "share_of_its_oxygens_on_Si": 0.41, "share_of_its_oxygens_on_Hf": 0.45}}, "Si_O_Si_bridges": 41, "oxygens_on_one_Si": 14, "O_O_bonds": 0}, "structure_from_the_learned_potentials": {"cell_angstrom": [10.5, 10.5, 29.0], "elements": "O O O O Si O O Si Si Si O O Si O O O O Si Si O O O O O Si Si O Si O O O O O Si Si Si O Si Si Si Si O O O O O O Si O O O O O O O O O O Si Si Si O O Si O O Si O O O Si O O O Hf O O Hf O O O Hf O O Hf O Hf Hf O O O O Hf Hf Hf O O O Hf Hf O O O O O O O Hf Hf Hf Hf O O Hf Hf O O O O Hf O O Hf Hf O Hf O Hf O O O Hf O O O O O O Hf O O O O O O O O O O Ge Ge Ba Ge Ge Ba Ge Ge O O O O O O O O O", "tags": "0100101111100111011011101001101010000000011100100110101000010000011011102121121212222122211211122112222222111111122211111211211212121212222212111111111111111111111111", "positions_angstrom": [[6.782, 2.084, 7.316], [10.29, 7.814, 10.245], [2.41, 1.189, 8.113], [6.141, 0.869, 5.076], [4.643, 6.783, 16.543], [6.708, 7.78, 6.345], [5.051, 8.417, 10.911], [10.396, 1.956, 10.815], [10.109, 4.857, 9.56], [6.538, 8.344, 11.673], [4.95, 4.515, 13.784], [4.824, 8.987, 5.197], [7.979, 6.825, 6.763], [5.043, 2.653, 11.68], [4.626, 5.959, 9.951], [0.901, 5.439, 10.316], [10.348, 5.186, 7.998], [2.379, 0.511, 9.553], [8.783, 7.333, 9.692], [9.706, 1.882, 7.719], [1.291, 1.303, 10.426], [9.611, 10.348, 16.579], [8.782, 5.717, 9.982], [5.014, 4.557, 7.513], [1.008, 2.092, 13.675], [10.426, 5.354, 6.383], [1.465, 5.712, 5.931], [1.877, 4.209, 15.592], [2.084, 9.473, 9.167], [2.702, 5.34, 8.208], [9.986, 3.35, 10.108], [10.083, 3.88, 5.826], [10.337, 2.066, 12.447], [9.359, 0.531, 8.553], [7.016, 2.098, 5.703], [4.957, 0.007, 5.804], [5.346, 5.989, 5.255], [6.513, 0.741, 8.173], [1.21, 9.049, 7.837], [5.143, 7.518, 5.864], [9.977, 2.309, 6.172], [7.666, 8.153, 10.494], [8.935, 5.422, 16.41], [5.09, 7.58, 17.923], [9.336, 6.486, 5.887], [7.905, 10.429, 8.192], [3.756, 0.802, 10.299], [2.366, 6.455, 7.082], [0.948, 1.643, 5.837], [6.878, 9.54, 12.675], [6.077, 1.4, 9.615], [7.331, 5.355, 6.952], [1.058, 6.781, 12.484], [8.602, 1.874, 5.363], [4.047, 3.377, 9.441], [1.222, 7.476, 7.627], [6.362, 3.542, 5.303], [3.753, 7.246, 6.728], [2.174, 0.802, 6.517], [4.058, 7.143, 10.946], [5.979, 4.816, 6.233], [10.334, 9.829, 8.112], [5.356, 10.391, 7.402], [4.13, 4.898, 8.83], [1.809, 9.721, 6.489], [2.495, 1.884, 13.115], [4.701, 2.112, 10.202], [3.577, 0.885, 5.697], [9.305, 0.91, 10.157], [2.539, 7.438, 10.48], [1.039, 6.949, 10.86], [8.545, 7.534, 8.082], [7.655, 5.509, 22.097], [7.223, 5.878, 14.474], [2.403, 6.628, 22.394], [2.476, 6.879, 20.116], [7.69, 6.983, 18.314], [9.405, 1.377, 22.395], [9.311, 9.384, 20.025], [7.653, 8.036, 21.905], [1.248, 4.478, 17.068], [4.153, 4.045, 23.494], [4.145, 2.788, 21.911], [5.904, 8.001, 23.857], [2.403, 1.38, 22.395], [4.042, 10.036, 18.481], [5.906, 6.627, 22.389], [4.153, 9.294, 23.492], [2.406, 5.194, 23.924], [5.828, 0.581, 16.427], [3.102, 6.558, 16.849], [0.65, 8.035, 21.908], [7.607, 8.327, 19.823], [5.083, 2.4, 16.001], [4.181, 3.196, 19.78], [5.907, 5.193, 23.917], [0.652, 2.786, 21.913], [4.913, 1.921, 14.076], [5.888, 0.502, 18.507], [5.905, 1.377, 22.394], [9.404, 2.75, 23.865], [2.401, 8.002, 23.863], [5.904, 10.441, 23.92], [2.405, 10.443, 23.921], [4.153, 0.262, 22.102], [7.653, 2.785, 21.91], [5.954, 4.183, 20.222], [9.29, 5.736, 18.363], [7.66, 3.036, 19.811], [0.59, 2.794, 19.672], [4.238, 8.394, 19.797], [4.693, 2.28, 18.082], [5.906, 9.492, 20.075], [0.654, 9.29, 23.492], [7.654, 9.29, 23.49], [9.405, 10.44, 23.922], [7.555, 4.43, 18.326], [0.525, 6.872, 18.311], [5.873, 6.964, 20.317], [9.201, 0.312, 18.548], [9.641, 4.155, 19.62], [7.655, 0.26, 22.103], [2.25, 5.652, 18.415], [6.035, 5.658, 18.788], [9.403, 7.998, 23.86], [0.604, 8.25, 19.84], [3.869, 6.686, 12.556], [7.656, 4.043, 23.49], [5.869, 1.686, 20.269], [9.403, 5.192, 23.919], [5.729, 5.49, 16.678], [0.655, 4.042, 23.497], [2.397, 1.528, 19.929], [5.903, 2.753, 23.862], [3.257, 3.37, 15.698], [0.655, 0.259, 22.102], [0.656, 5.507, 22.103], [2.403, 2.752, 23.867], [9.406, 6.626, 22.39], [4.145, 8.037, 21.908], [9.427, 1.625, 20.273], [4.153, 5.511, 22.102], [7.651, 1.678, 18.381], [9.364, 6.875, 20.272], [0.089, 1.905, 17.866], [6.902, 3.231, 15.711], [2.43, 9.334, 20.132], [0.571, 0.89, 14.684], [2.248, 0.621, 16.989], [5.61, 6.13, 13.727], [0.591, 0.8, 16.443], [7.328, 9.005, 15.639], [2.377, 5.758, 13.07], [7.368, 4.884, 15.894], [7.126, 1.525, 12.784], [2.376, 0.116, 18.764], [3.914, 3.061, 13.087], [4.154, 4.949, 18.691], [6.428, 6.882, 12.378], [0.696, 9.936, 18.625], [7.522, 9.661, 18.178], [2.118, 5.614, 14.755], [0.817, 3.411, 14.61], [2.155, 4.036, 19.749], [5.018, 7.33, 15.042], [2.711, 4.234, 12.309]]}, "structure_after_r2SCAN": {"cell_angstrom": [10.5, 10.5, 29.0], "elements": "O O O O Si O O Si Si Si O O Si O O O O Si Si O O O O O Si Si O Si O O O O O Si Si Si O Si Si Si Si O O O O O O Si O O O O O O O O O O Si Si Si O O Si O O Si O O O Si O O O Hf O O Hf O O O Hf O O Hf O Hf Hf O O O O Hf Hf Hf O O O Hf Hf O O O O O O O Hf Hf Hf Hf O O Hf Hf O O O O Hf O O Hf Hf O Hf O Hf O O O Hf O O O O O O Hf O O O O O O O O O O Ge Ge Ba Ge Ge Ba Ge Ge O O O O O O O O O", "tags": "0100101111100111011011101001101010000000011100100110101000010000011011102121121212222122211211122112222222111111122211111211211212121212222212111111111111111111111111", "positions_angstrom": [[6.782, 2.084, 7.316], [10.295, 7.744, 10.292], [2.41, 1.189, 8.113], [6.141, 0.869, 5.076], [4.812, 6.187, 16.502], [6.708, 7.78, 6.345], [5.065, 8.307, 11.073], [10.41, 1.889, 10.812], [10.143, 4.812, 9.558], [6.576, 8.126, 11.739], [4.989, 4.195, 13.754], [4.824, 8.987, 5.197], [7.979, 6.825, 6.763], [5.065, 2.535, 11.693], [4.616, 5.963, 9.94], [0.945, 5.403, 10.288], [10.348, 5.186, 7.998], [2.402, 0.474, 9.537], [8.8, 7.27, 9.694], [9.706, 1.882, 7.719], [1.289, 1.226, 10.399], [9.78, 9.738, 16.421], [8.805, 5.654, 9.97], [5.014, 4.557, 7.513], [1.034, 1.793, 13.622], [10.426, 5.354, 6.383], [1.465, 5.712, 5.931], [1.93, 3.828, 15.522], [2.113, 9.436, 9.149], [2.702, 5.34, 8.208], [10.054, 3.306, 10.121], [10.083, 3.88, 5.826], [10.335, 1.878, 12.435], [9.359, 0.531, 8.553], [7.016, 2.098, 5.703], [4.957, 0.007, 5.804], [5.346, 5.989, 5.255], [6.513, 0.741, 8.173], [1.21, 9.049, 7.837], [5.143, 7.518, 5.864], [9.977, 2.309, 6.172], [7.652, 8.037, 10.504], [9.058, 4.728, 16.27], [5.27, 6.92, 17.893], [9.336, 6.486, 5.887], [7.905, 10.429, 8.192], [3.781, 0.769, 10.261], [2.366, 6.455, 7.082], [0.948, 1.643, 5.837], [6.989, 9.237, 12.804], [6.093, 1.387, 9.608], [7.331, 5.355, 6.952], [1.073, 6.595, 12.528], [8.602, 1.874, 5.363], [4.079, 3.375, 9.455], [1.222, 7.476, 7.627], [6.362, 3.542, 5.303], [3.753, 7.246, 6.728], [2.174, 0.802, 6.517], [4.044, 7.055, 11.034], [5.979, 4.816, 6.233], [10.334, 9.829, 8.112], [5.356, 10.391, 7.402], [4.13, 4.898, 8.83], [1.809, 9.721, 6.489], [2.503, 1.613, 13.01], [4.718, 2.088, 10.2], [3.577, 0.885, 5.697], [9.292, 0.886, 10.148], [2.538, 7.435, 10.584], [1.05, 6.881, 10.919], [8.545, 7.534, 8.082], [7.804, 4.77, 21.985], [7.341, 5.405, 14.346], [2.552, 5.889, 22.282], [2.627, 6.18, 20.046], [7.863, 6.264, 18.204], [9.554, 0.638, 22.283], [9.447, 8.679, 19.892], [7.802, 7.296, 21.793], [1.311, 3.938, 17.021], [4.302, 3.306, 23.382], [4.294, 2.049, 21.799], [6.052, 7.262, 23.745], [2.552, 0.64, 22.283], [4.187, 9.351, 18.332], [6.054, 5.888, 22.277], [4.301, 8.555, 23.38], [2.555, 4.455, 23.812], [5.958, 0.049, 16.258], [3.288, 5.897, 16.818], [0.799, 7.296, 21.796], [7.752, 7.617, 19.694], [5.16, 1.849, 15.907], [4.338, 2.504, 19.694], [6.055, 4.454, 23.805], [0.8, 2.046, 21.801], [4.906, 1.523, 13.977], [6.03, -0.17, 18.349], [6.053, 0.638, 22.282], [9.553, 2.011, 23.753], [2.55, 7.262, 23.751], [6.052, 9.702, 23.808], [2.553, 9.704, 23.809], [4.302, -0.477, 21.99], [7.802, 2.046, 21.798], [6.118, 3.474, 20.134], [9.475, 5.02, 18.228], [7.827, 2.33, 19.701], [0.746, 2.09, 19.591], [4.4, 7.728, 19.71], [4.805, 1.632, 17.963], [6.065, 8.812, 19.947], [0.802, 8.551, 23.38], [7.803, 8.55, 23.378], [9.553, 9.701, 23.81], [7.72, 3.727, 18.237], [0.683, 6.214, 18.235], [6.038, 6.261, 20.219], [9.344, -0.385, 18.411], [9.803, 3.449, 19.516], [7.803, -0.479, 21.991], [2.423, 4.988, 18.376], [6.204, 4.949, 18.704], [9.552, 7.259, 23.748], [0.742, 7.571, 19.739], [3.878, 6.448, 12.582], [7.804, 3.304, 23.378], [6.0, 0.977, 20.131], [9.551, 4.453, 23.807], [5.886, 4.87, 16.573], [0.803, 3.303, 23.384], [2.541, 0.816, 19.81], [6.051, 2.014, 23.75], [3.321, 2.978, 15.522], [0.803, -0.48, 21.99], [0.804, 4.768, 21.991], [2.551, 2.013, 23.755], [9.554, 5.887, 22.278], [4.294, 7.298, 21.796], [9.577, 0.901, 20.152], [4.301, 4.772, 21.99], [7.8, 0.991, 18.256], [9.506, 6.156, 20.159], [0.219, 1.268, 17.76], [6.981, 2.674, 15.472], [2.58, 8.639, 20.0], [0.645, 0.541, 14.588], [2.376, -0.003, 16.853], [5.711, 5.762, 13.668], [0.726, 0.249, 16.317], [7.558, 8.497, 15.397], [2.374, 5.517, 13.077], [7.48, 4.326, 15.711], [7.15, 1.302, 12.789], [2.517, -0.575, 18.615], [3.911, 2.793, 13.111], [4.32, 4.25, 18.605], [6.479, 6.615, 12.347], [0.837, 9.251, 18.505], [7.662, 8.975, 18.026], [2.098, 5.291, 14.753], [0.831, 3.093, 14.553], [2.308, 3.337, 19.65], [5.166, 6.853, 15.051], [2.714, 3.997, 12.32]]}, "run_times": ["melt and quench of 2 cells with the learned potential PET-MAD, 64 runs (166 atoms): 2,185 to 6,612 s each on 4 vCPUs (AMD EPYC, Intel Xeon).", "r²SCAN relaxation, 128 runs (166 atoms): 106 to 1,053 s each on 16 vCPUs (AMD EPYC, Intel Xeon).", "HSE06 single point, 4 runs (166 atoms): 388 to 528 s each on 16 vCPUs (AMD EPYC)."]}